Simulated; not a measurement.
{"material": "amorphous Hf₇₀Mg₃₀ oxynitride with 31% N", "family": "amorphous high-κ oxides", "design": {"base": "Hf", "second": "Mg", "second_percent": 30, "third": null, "third_percent": 0, "fourth": null, "fourth_percent": 0, "nitrogen": 31}, "nominal_atomic_percent": {"Hf": 28.32, "Mg": 12.14, "N": 18.46, "O": 41.09}, "method": "One cell of this glass, which learned potentials quenched from the melt and DFT then relaxed. One cell's values scatter about the glass's. Springs kept the hot anions from pairing. So fast a quench leaves more disorder than a real glass has, and the composition may really crystallise or unmix. VASP then calculated the cells in r²SCAN+rVV10 at one k-point, without spin. A cell counts as relaxed if no force is over 0.15 eV/Å. A learned potential proposes how the ions follow a strain or a field, and directions in which it slides are pinned. That can leave one cell's modulus a fifth too high. The moduli are Voigt's averages, an upper bound. Neighbours are counted within 1.32 times the cation's usual distance to its three nearest anions, and their means are over the cations. The mean bond length averages each kind of bond's median. The formation energy is from the elements' crystals and molecules, whose runs had their own cutoff and k-meshes, with no correction. The electrons' responses are plain r²SCAN's. The spectrum is of independent electrons on a finer mesh, with the empty bands raised by HSE06's shift. Tauc's line is fitted where α is 30,000 to 200,000 per cm, and no gap is given where it ends well below the cells' lowest transitions. The index is at 633 nm, from ε∞ in a finite field, with that spectrum's dispersion.", "check_against_measurements": {"summary": "Against measurements on dense films and bulk glasses of oxides and oxynitrides, this method's mean error, and its root-mean-square error in a change, were: density 1% low and 5% (45 cases); Young's modulus 18% low and 21% (29 cases); index 1% high and 3% (34 cases); dielectric constant κ 3% low and 37% (76 cases); Tauc gap 13% low and 23% (31 cases, and 1 with no value). Over amorphous materials of all sorts, they were 1% high and 2% for 50 bond lengths, and 1% high and 13% for 53 coordination numbers. No formation energy or thermal conductivity was compared.", "properties": {"density": {"bar": "met", "least_change_taken_as_resolved": "12%"}, "Young's modulus": {"bar": "missed, with an error in a change of 21% (23% among films), against a bar of 11% and 64% for predicting no change", "least_change_taken_as_resolved": "26%"}, "refractive index": {"bar": "missed, with an error in a change of 4.1% among films, against a bar of 3.5% and 19% for predicting no change", "least_change_taken_as_resolved": "7%"}, "dielectric constant κ": {"bar": "missed, with an error in a change of 37% (45% among films), against a bar of 15% and 90% for predicting no change", "least_change_taken_as_resolved": "57%"}, "Tauc gap": {"bar": "missed, with an error in a change of 23%, against a bar of 9% and 39% for predicting no change", "least_change_taken_as_resolved": "26%"}, "mean bond length": {"bar": "missed, with an error in a change of 2.7% among films, against a bar of 2% and 22% for predicting no change", "least_change_taken_as_resolved": "4%"}, "mean coordination number": {"bar": "missed, with an error in a change of 13% (15% among films), against a bar of 10% and 69% for predicting no change", "least_change_taken_as_resolved": "17%"}}}, "atoms_in_the_cell": {"Hf": 28, "Mg": 12, "N": 18, "O": 41}, "density_g_per_cm3": 8.28, "youngs_modulus_gpa": 139.184, "mean_coordination": 5.475, "mean_bond_length_angstrom": 2.105, "formation_energy_ev_per_atom": -2.908, "static_dielectric_constant": 18.576, "refractive_index": 2.203, "tauc_gap_ev": 3.935, "bulk_modulus_gpa": 148.978, "shear_modulus_gpa": 51.768, "electronic_dielectric_constant": 4.629, "hse06_gap_between_levels_at_gamma_ev": 3.823, "failures": [], "structure_from_the_learned_potential": {"cubic_cell_side_angstrom": 10.799, "positions_angstrom": {"Hf": [[1.907, 9.795, 5.247], [7.038, 6.442, 5.251], [6.03, 8.074, 10.693], [10.713, 1.379, 0.203], [7.049, 2.89, 5.594], [3.076, 8.085, 8.583], [2.438, 1.225, 2.86], [0.577, 9.074, 1.941], [10.727, 6.289, 10.239], [1.357, 5.16, 6.922], [8.993, 0.878, 8.206], [6.026, 5.824, 2.289], [1.289, 0.062, 8.335], [3.503, 0.351, 0.052], [5.876, 1.405, 2.894], [8.134, 3.398, 0.376], [7.133, 8.839, 2.986], [4.835, 3.402, 0.533], [3.021, 6.078, 0.422], [1.44, 6.861, 3.921], [1.116, 2.226, 5.907], [7.097, 9.254, 7.115], [10.054, 8.088, 7.028], [5.731, 4.54, 8.499], [3.832, 4.277, 3.883], [0.103, 4.128, 1.781], [3.642, 8.942, 2.703], [4.061, 6.732, 5.843]], "Mg": [[5.678, 1.341, 8.227], [9.293, 6.513, 2.083], [9.196, 8.975, 10.432], [9.332, 3.811, 8.172], [4.087, 1.474, 5.713], [6.836, 0.039, 10.778], [8.777, 0.938, 2.552], [9.796, 10.259, 4.876], [9.833, 5.168, 4.942], [4.816, 9.672, 5.355], [2.801, 3.029, 9.095], [7.913, 6.734, 8.511]], "N": [[2.264, 7.504, 2.064], [10.773, 5.499, 3.223], [10.275, 7.786, 0.857], [8.249, 7.373, 6.616], [3.986, 4.574, 9.85], [3.2, 8.211, 4.62], [5.267, 5.673, 4.352], [2.582, 5.443, 5.014], [9.317, 2.319, 9.795], [9.416, 4.995, 0.59], [4.107, 1.786, 1.725], [2.303, 10.321, 1.606], [0.471, 8.818, 4.053], [9.053, 9.978, 6.821], [6.985, 8.443, 8.982], [3.399, 10.799, 4.233], [7.67, 6.814, 3.263], [4.009, 4.904, 1.912]], "O": [[5.647, 10.243, 3.147], [5.073, 10.004, 0.183], [0.578, 0.682, 4.632], [6.405, 3.2, 10.041], [4.292, 1.757, 9.62], [5.555, 3.033, 7.177], [7.192, 0.315, 8.879], [2.513, 2.664, 4.411], [10.353, 10.524, 9.494], [10.77, 3.838, 5.963], [4.325, 8.539, 7.057], [1.664, 1.471, 9.856], [2.842, 6.388, 7.484], [7.597, 1.781, 4.045], [4.193, 7.451, 10.109], [6.496, 3.831, 1.837], [9.736, 7.599, 8.936], [8.533, 10.051, 3.518], [10.153, 10.707, 1.408], [1.179, 2.336, 1.624], [2.784, 9.942, 9.342], [1.723, 7.121, 9.816], [5.663, 0.256, 6.501], [5.18, 2.667, 4.472], [7.544, 9.161, 0.931], [1.278, 9.073, 7.226], [6.338, 8.47, 5.147], [1.32, 4.983, 0.42], [0.2, 6.607, 5.914], [5.287, 7.84, 2.076], [8.32, 2.368, 7.029], [5.676, 5.981, 7.027], [0.044, 5.079, 8.468], [2.268, 3.363, 7.252], [7.976, 4.598, 5.265], [9.495, 2.563, 1.725], [0.066, 1.426, 7.443], [2.46, 0.68, 6.711], [7.716, 4.861, 8.592], [6.526, 6.197, 0.339], [7.174, 1.321, 1.351]]}}, "structure_relaxed_by_dft": {"cubic_cell_side_angstrom": 10.752, "positions_angstrom": {"Hf": [[1.959, 9.794, 5.195], [7.063, 6.363, 5.305], [6.088, 7.878, 0.016], [10.569, 1.498, 0.053], [6.903, 2.86, 5.51], [3.331, 8.026, 8.64], [2.209, 1.268, 2.939], [0.038, 9.444, 2.186], [0.111, 6.479, 10.192], [1.398, 5.242, 6.884], [8.921, 0.891, 8.107], [6.151, 5.643, 2.309], [1.269, 0.025, 8.251], [3.248, 0.256, 0.162], [5.362, 1.134, 3.141], [8.165, 3.818, 10.704], [7.182, 8.728, 3.046], [5.051, 3.065, 0.562], [3.162, 5.823, 0.413], [1.415, 6.864, 3.838], [1.154, 2.283, 5.881], [6.959, 9.154, 7.171], [9.988, 8.08, 6.938], [5.704, 4.501, 8.469], [3.762, 4.293, 3.832], [0.081, 4.145, 1.66], [3.651, 8.729, 2.464], [4.096, 6.773, 5.752]], "Mg": [[5.873, 1.453, 8.351], [9.338, 6.556, 2.066], [9.132, 9.154, 10.431], [9.398, 3.889, 7.866], [4.187, 1.512, 6.018], [6.449, 10.686, 0.041], [8.331, 1.14, 2.308], [9.7, 10.403, 4.935], [9.825, 5.104, 4.878], [4.871, 9.66, 5.235], [2.91, 2.876, 9.035], [8.03, 6.735, 8.681]], "N": [[2.559, 7.106, 2.098], [0.013, 5.459, 3.167], [10.312, 7.976, 0.974], [8.188, 7.274, 6.741], [4.117, 4.321, 9.826], [3.263, 8.323, 4.545], [5.285, 5.612, 4.339], [2.577, 5.542, 5.011], [9.417, 2.518, 9.491], [9.535, 5.239, 0.488], [3.876, 1.708, 1.752], [2.013, 10.201, 1.744], [0.437, 8.795, 4.198], [8.905, 9.916, 6.764], [6.951, 8.398, 9.06], [3.515, 0.348, 4.299], [7.755, 6.735, 3.318], [4.244, 4.673, 1.86]], "O": [[5.543, 9.901, 3.268], [4.693, 9.641, 0.485], [0.636, 0.737, 4.48], [6.46, 2.994, 9.757], [4.414, 1.474, 9.754], [5.408, 2.978, 7.145], [7.241, 0.257, 9.007], [2.17, 2.939, 4.197], [10.294, 10.584, 9.388], [10.648, 3.829, 6.104], [4.519, 8.539, 7.055], [1.697, 1.439, 9.777], [2.865, 6.485, 7.441], [7.317, 1.634, 4.016], [4.427, 7.07, 9.974], [6.751, 3.833, 1.556], [9.798, 7.766, 8.955], [8.745, 9.971, 3.323], [9.672, 0.077, 1.133], [1.021, 2.291, 1.569], [2.731, 9.829, 9.294], [1.958, 7.149, 9.89], [5.737, 0.256, 6.544], [4.983, 2.711, 4.533], [7.425, 9.156, 1.006], [1.252, 9.092, 7.077], [6.381, 8.369, 5.149], [1.406, 4.89, 0.334], [0.158, 6.553, 5.844], [5.413, 7.6, 2.087], [8.123, 2.339, 6.966], [5.658, 5.901, 6.978], [0.076, 5.32, 8.415], [2.284, 3.397, 7.22], [7.975, 4.508, 5.246], [9.272, 2.707, 1.413], [10.749, 1.242, 7.16], [2.472, 0.774, 6.74], [7.783, 4.836, 8.717], [6.834, 6.08, 0.333], [6.516, 1.222, 1.439]]}}, "run_times": ["melt and quench on the learned potential PET-MAD-S 1.6 (with VASP's single points, to correct its pressure), 6 runs (96 to 99 atoms): 3,506 to 8,001 s each on 4 vCPUs (AMD EPYC, Intel Xeon).", "r²SCAN+rVV10 relaxation in VASP, 6 runs (96 to 99 atoms): 360 to 740 s each on 16 vCPUs (AMD EPYC, Intel Xeon).", "r²SCAN response to a field in VASP, 4 runs (96 to 99 atoms): 803 to 1,455 s each on 16 vCPUs (AMD EPYC, Intel Xeon).", "r²SCAN+rVV10 force constants in VASP, 4 runs (96 to 99 atoms): 467 to 797 s each on 16 vCPUs (AMD EPYC, Intel Xeon).", "r²SCAN+rVV10 elastic constants in VASP, 6 runs (96 to 99 atoms): 842 to 3,415 s each on 16 vCPUs (AMD EPYC, Intel Xeon).", "HSE06 levels in VASP, 4 runs (96 to 99 atoms): 194 to 282 s each on 16 vCPUs (AMD EPYC, Intel Xeon).", "r²SCAN optical spectrum in VASP, 4 runs (96 to 99 atoms): 539 to 571 s each on 16 vCPUs (AMD EPYC, Intel Xeon)."]}